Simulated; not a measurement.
{"step": "SiHCl3* → SiCl3* + H*", "face": "MnP-type RhSi(011)", "about": "Part of a network of reactions for the thermal atomic layer deposition of RhSi on itself. The slab was cut from the crystal at rev-vdW-DF2's lattice (a = 5.570, b = 3.107, c = 6.393 Å), and is 7.0 Å thick, with its lowest 50% of atoms held and Si outermost. In rev-vdW-DF2 it had the lowest surface energy of 38 endings of 9 low-index faces that aren't polar, each in its smallest cell, at chemical potentials midway between those of the film's equilibria with its two neighbouring solids. In rev-vdW-DF2's tests of this slab with Cl, CO and an adatom, a finer k-mesh than the energies' moved an energy of adsorption by up to 0.02 eV (1.2%), and more held layers by 0.05 eV (3.8%), where the percentages are of those energies' mean size. The film is taken to be this form of the crystal, though it may grow in another, or be amorphous.", "method": "Plane-wave PAW DFT in our DFT code. rev-vdW-DF2 made the structures and vibrations, from starts that learned potentials proposed, and r²SCAN+rVV10, optB88-vdW and RPBE are single points on those structures. optB88-vdW is close kin to rev-vdW-DF2, so their agreement shows little, and RPBE has no dispersion, so it binds large fragments too weakly. A star marks what is adsorbed. Each fragment is alone in its cell on a clean face, where a film that grows is crowded and rough. Energies are electronic, with no zero-point energy unless they say so. The slab is Rh48Si48, with its lowest 48 atoms held, in a cell of 1.58 nm² by 25 Å, with a dipole correction. Its k-mesh is 2×2 shifted for structures and 2×2 shifted for energies, which are extrapolated from a Gaussian smearing of 0.2 eV. Each energy had a search for lower electronic states. rev-vdW-DF2's also tested for a magnet, and the other methods have spin only where it found one. Wavenumbers are with the slab held still, so by the reduced mass the stretch of a bond to one of its atoms is too low, by up to about half where that atom is much the lighter. Reactants and products are each at their lowest found, and apart, from runs that aren't among those timed here. For a metal complex that any cycle doses, a whole silane, H2, O2, O3 and N2O, that is only among the forms in which it lands from the gas. Free molecules and solids were relaxed in rev-vdW-DF2 too, in cells and meshes of their own, and each method has one cutoff for them and the slab. Atoms count as bonded within 1.22 times the sum of their covalent radii plus 0.1 Å, and hollows of different stacking aren't told apart.", "search": "The learned potential PET-MAD began 18 scans and 40 guesses with the bonds half made, and refined the lowest, which it also tried at 24 other places. Another learned potential climbed from 32 copies of the lowest tops. DFT tried 4 of the lowest paths, and a lower one may exist. Moves between sites and conformers are taken to be faster than the step. One calculator jumped between all these structures, which is the likely cause of any warning on its trajectory's energy.", "known_errors": ["Against 15 barriers of small molecules on Ru, Rh, Ir and NiAl, derived from measurements (three are those of functionals that match molecular beams, one of them RPBE), the mean absolute error was 0.41 eV (46% of the mean size) in rev-vdW-DF2, 0.50 (55%) in r²SCAN+rVV10, 0.35 (39%) in optB88-vdW and 0.16 (18%) in RPBE. On average rev-vdW-DF2 put the 7 from the gas 0.56 eV (77%) too low, the 5 splittings on the surface 0.29 eV (31%) too low and the 3 recombinations 0.28 eV (22%) too high. In rev-vdW-DF2, 29 differences between them of over 0.2 eV (0.87 on average) were 58% off, and 86% had the right sign. So rev-vdW-DF2 missed our pass mark (0.2 eV and 25%, with differences under 50% off and 85% right in sign). RPBE met it. Trends between faces are barely tested. No measured case had a halogen, a precursor or a large ligand, or was on Mo or a silicide.", "A random 162 steps were searched again on PET-MAD alone, about three times as hard and from another seed. In rev-vdW-DF2 its top was over 0.1 eV lower (about 14% of a typical barrier) in 24, and that much higher in 11. Only 10 of the lower ones were converged saddles that lead to the products, and those were at most 0.5 eV lower.", "As a test of the program alone, VASP made r²SCAN+rVV10 single points on the same structures for 1099 steps of smaller fragments without spin. Its barriers differed from our DFT code's by a mean 0.004 eV (0.6% of their mean size), and by at most 0.03."], "outcome": "The top is a saddle that was converged on DFT's forces, with a negative curvature along its mode. DFT relaxations from its two sides gave the structures before and after it. Those could stop at 0.05 eV/Å, so either may be a shelf and no true minimum.", "top_above_the_reactants_eV": {"rev-vdW-DF2": 0.04, "r²SCAN+rVV10": 0.04, "optB88-vdW": 0.08, "RPBE": 0.14, "range": "0.10 eV, of values near zero (0.04 eV without RPBE)"}, "top_above_the_free_molecule_eV": {"rev-vdW-DF2": -0.46, "r²SCAN+rVV10": -0.51, "optB88-vdW": -0.5, "RPBE": 0.37, "range": "0.88 eV, 191% of their mean size (0.05 eV without RPBE)", "signs": "differ, but only by RPBE's"}, "reaction_energy_eV": {"rev-vdW-DF2": -0.98, "r²SCAN+rVV10": -1.07, "optB88-vdW": -0.94, "RPBE": -0.59, "range": "0.48 eV, 54% of their mean size (0.13 eV without RPBE)", "signs": "agree"}, "rates": {"about": "By transition-state theory, at kT/h over the highest in free energy of the top and the two sides, with no tunnelling, diffusion or count of equivalent paths. Where two fragments meet, a constant is per site, and is to be multiplied by both coverages. The adsorbate's atoms vibrate harmonically on a rigid slab, with imaginary modes and those under 50 cm⁻¹ raised to that, which understates the entropy of what is loosely bound.", "°C": [200, 300, 400], "forward": {"rev-vdW-DF2_zero_point_change_to_the_top_eV": -0.02, "rev-vdW-DF2_prefactor_over_the_top_at_300_°C_per_s": "1.1e+12", "log10_rate_constant_per_s": {"rev-vdW-DF2": [11.8, 11.9, 11.9], "r²SCAN+rVV10": [11.7, 11.8, 11.8], "optB88-vdW": [11.3, 11.5, 11.6], "RPBE": [10.7, 10.9, 11.1], "range": [1.1, 1.0, 0.8], "range_without_RPBE": [0.5, 0.4, 0.3]}}, "backward": {"rev-vdW-DF2_zero_point_change_to_the_top_eV": -0.01, "rev-vdW-DF2_prefactor_over_the_top_at_300_°C_per_s": "6.0e+12", "log10_rate_constant_per_s": {"rev-vdW-DF2": [2.0, 3.9, 5.2], "r²SCAN+rVV10": [0.9, 3.0, 4.5], "optB88-vdW": [2.0, 3.9, 5.2], "RPBE": [5.0, 6.4, 7.3], "range": [4.1, 3.4, 2.8], "range_without_RPBE": [1.1, 0.9, 0.7]}}, "from_the_gas": {"about": "Of an ideal gas that is trapped at every collision, and then either leaves or takes this step, on 15 sites a nm².", "collisions_per_site_and_s_at_10_Pa": [6900.0, 6300.0, 5800.0], "log10_chance_per_collision": {"rev-vdW-DF2": [-0.1, -0.3, -0.6], "r²SCAN+rVV10": [0.0, -0.1, -0.4], "optB88-vdW": [0.0, -0.2, -0.4], "RPBE": [-8.2, -7.3, -6.7], "range": [8.2, 7.2, 6.3], "range_without_RPBE": [0.1, 0.2, 0.2]}}}, "in_rev-vdW-DF2": {"apart": {"SiHCl3*": "H to 1 Rh", "SiCl3*": "Si to 1 Rh", "H*": "H to 1 Si"}, "along_the_path": {"before": {"eV_against_the_top_on_the_structures_mesh": -0.04, "parting_Si2–H3_Å": 1.51, "bonded": "H to 1 Rh"}, "top": {"eV_against_the_top_on_the_structures_mesh": 0.0, "parting_Si2–H3_Å": 1.56, "bonded": "Si to 1 Rh; H to 1 Rh"}, "after": {"eV_against_the_top_on_the_structures_mesh": -0.69, "parting_Si2–H3_Å": 2.27, "bonded": "Si to 1 Rh and 1 Si; H to 2 Rh; Cl to 1 Si"}}, "at_the_top": {"bonds_to_the_slab_Å": {"Si2–Rh(s)": [2.9], "H3–Rh(s)": [1.78]}, "own_bonds_Å": {"Cl1–Si2": 2.06, "Si2–H3": 1.56, "Si2–Cl4": 2.06, "Si2–Cl5": 2.06}, "bader_charge_e": -0.07, "bader_charges_e": {"Cl1": -0.72, "Si2": 2.65, "H3": -0.54, "Cl4": -0.73, "Cl5": -0.73}, "work_function_eV": {"clean": 4.84, "with_it": 4.88}, "d_band_centre_of_the_bonded_atoms_when_clean_eV": -2.07, "largest_move_of_a_slab_atom_Å": 0.16, "wavenumbers_cm-1": "66i 15 20 26 82 96 158 167 208 342 423 537 550 1181 1667", "structure_Å": "Cl1 0.00 0.00 3.52; Si2 1.77 -0.13 2.48; H3 1.17 -0.08 1.04; Cl4 2.74 -1.82 3.16; Cl5 2.91 1.51 2.98; Rh(s) 2.23 -0.28 -0.37"}}, "notes": ["SiHCl3* is taken as it lands from the gas, with no full bond from its Si to the slab. A form with one may be much lower, and may be the one in which it lands on another face.", "In RPBE the reactant lies above the free molecule at this structure, so that method's rates here mean little."], "run_times": ["a search for a fragment's poses with the learned potential PET-MAD (101 atoms): 666 s on 16 vCPUs (AMD EPYC).", "a search for a step's saddles with the learned potential PET-MAD (101 atoms): 1,610 s on 16 vCPUs (AMD EPYC).", "rev-vdW-DF2 search for a saddle and its ends in our DFT code, with the learned potential PET-MAD choosing the steps, 2 runs (101 atoms): 421 to 862 s each on 16 vCPUs (AMD EPYC).", "rev-vdW-DF2 relaxation of a slab in our DFT code (96 atoms): 34 s on 16 vCPUs (AMD EPYC).", "rev-vdW-DF2 single point on a slab in our DFT code, with a search for lower electronic states, 3 runs (96 to 101 atoms): 30 to 247 s each on 16 vCPUs (AMD EPYC).", "r²SCAN+rVV10 single point on a slab in our DFT code, with a search for lower electronic states, 2 runs (96 to 101 atoms): 138 to 217 s each on 16 vCPUs (AMD EPYC).", "optB88-vdW single point on a slab in our DFT code, with a search for lower electronic states, 2 runs (96 to 101 atoms): 26 to 30 s each on 16 vCPUs (AMD EPYC).", "RPBE single point on a slab in our DFT code, with a search for lower electronic states, 2 runs (96 to 101 atoms): 19 to 48 s each on 16 vCPUs (AMD EPYC).", "searches for saddles and their ends with a learned potential, and not DFT (101 atoms): 21 s on one shared H100.", "rev-vdW-DF2 force constants of an adsorbate by finite differences in our DFT code (101 atoms): 1,044 s on 16 vCPUs (AMD EPYC)."]}